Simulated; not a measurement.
{"material": "amorphous In₀.₆Pr₀.₄O₁.₅ on 4H-SiC", "family": "amorphous insulators on GaN and silicon carbide", "design": {"channel": "4H-SiC", "host": "In", "guest": "Pr", "share": 0.4, "nitrogen": 0}, "what": "band alignment of amorphous In₀.₆Pr₀.₄O₁.₅ on 4H-SiC(0001)", "method": "The line-up is the mean of 10 stacks in r²SCAN, and the insulator's edges are the median of 6 vibrating cells in dielectric-dependent PBE0. All were quenched with the learned potential PET-MAD. The channel's edges are HSE06's, with spin–orbit coupling. The code is our DFT code, but for the channel's lattice and spin–orbit shift and the permittivity, which are VASP's. The interfaces are abrupt, with no interlayer. A stack has a gap if r²SCAN gives it over 0.3 eV at its one k-point. The others are averaged in, and the barriers are unsound if they are the majority. The optical permittivity is from r²SCAN in VASP.", "check_against_measurements": {"summary": "Barriers for holes were compared with 18 photoemission values from three groups, mostly of simple oxides on GaN. A change of insulator within one group's values was 0.63 eV off, against 1.03 eV for predicting no change, but among the metal oxides alone it was hardly better than predicting no change. Barriers for electrons failed the same check (1.6 eV off, no better than no change), and oxynitrides, the interface's own dipole and the other properties are unchecked.", "properties": {"barrier for holes": {"bar": "missed, with an error in a change of 0.63 eV, where 0.5 was allowed and predicting no change gives 1.03", "least_change_taken_as_resolved": "0.65 eV"}}, "failed": {"barrier for electrons": "an error in a change of 1.63 eV, against a bar of 0.50 and 1.60 for predicting no change"}}, "known_limit": "Against 12 measured cases on GaN and SiC, ten of this method's conduction edges were within about 0.8 eV, as often high as low. MgO's was about 3 eV too low, and that of an oxide of Al and Ti 1.5 eV too high. So a change in the barrier for electrons between insulators was no better than predicting none. Where our DFT code holds a lanthanide's 4f shell in the core, it uses pslibrary's PAW files with an added f projector. That projector was set by agreement with VASP, so a repeat in VASP isn't wholly independent.", "caveats": ["The learned potential treated Pr as La. DFT has Pr with its 4f shell in the core, so the edges leave out any 4f levels.", "By our own rule, a cell is partly crystallised if its cations' strongest Bragg peak is over half a perfect crystal's. Glassy ones have 0.15 to 0.4 of it, and some lie between.", "The hybrid's gaps of these glasses can miss those of real films by about 2 eV either way. Silica's is 9.9 eV against a measured 8.9 (Afanas'ev and Stesmans, 2000), and MgO's barriers on GaN are 2.3 eV for holes and 0.1 for electrons, against a measured 1.2 and 2.8 (Supardan and colleagues, 2019)."], "percent_of_stacks_with_a_gap": 30.0, "channel_gap_ev": 3.137, "values": {"electron_barrier_ev": null, "hole_barrier_ev": null, "insulator_gap_ev": 3.591, "density_g_cm3": 6.51, "optical_permittivity": 4.214}, "standard_errors_of_sampling": {"electron_barrier_ev": 0.174, "hole_barrier_ev": 0.173, "insulator_gap_ev": 0.047, "density_g_cm3": 0.063, "optical_permittivity": 0.033}, "partly_crystallised_but_counted_with_the_rest": {"stacks": "0 of 10", "cells_of_the_glass": "0 of 6"}, "definitions": "The barrier for holes is the channel's valence edge less the insulator's, and that for electrons is the insulator's conduction edge less the channel's. By our own rule, the glass's valence edge passes over one filled level for every 20 anions, which in oxides usually puts it 0.2 to 0.7 eV under the highest, and with nitrogen can put it further. Its conduction edge passes over up to as many empty levels that are spread over fewer than ten atoms.", "notes_on_the_results": {"why_null": "Most of this design's stacks have no gap, so charge can cross their interfaces and pin the line-up. The mean barriers are left null, as are those of each stack with no gap."}, "run_times": ["r²SCAN and HSE06 on the channel's crystal in our DFT code (8 atoms): 8 s on 16 vCPUs (Intel Xeon).", "melt, quench and vibrations of the glass with PET-MAD, 6 runs (105 atoms): 1,706 to 2,085 s each on 4 vCPUs (AMD EPYC).", "r²SCAN relaxation of the glass in our DFT code, 6 runs (105 atoms): 216 to 1,090 s each on 16 vCPUs (AMD EPYC, Intel Xeon).", "levels of the glass in our DFT code, once with HSE06 and twice with dielectric-dependent PBE0, 6 runs (105 atoms): 277 to 607 s each on 16 vCPUs (AMD EPYC, Intel Xeon).", "melt and quench of the insulator on the channel with PET-MAD, 10 runs (280 atoms): 683 to 3,486 s each on 16 vCPUs (AMD EPYC, Intel Xeon).", "r²SCAN relaxation of the stack in our DFT code, 10 runs (376 atoms): 367 to 874 s each on 16 vCPUs (AMD EPYC, Intel Xeon)."]}